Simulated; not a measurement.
{"material": "amorphous Ca₀.₉Ta₀.₁O₁.₁₅ on GaN", "family": "amorphous insulators on GaN and silicon carbide", "design": {"channel": "GaN", "host": "Ca", "guest": "Ta", "share": 0.1, "nitrogen": 0}, "what": "one periodic stack of amorphous Ca₀.₉Ta₀.₁O₁.₁₅ and GaN(0001), with two interfaces", "formula": "Ca50Ga120Ta6H18N120O74", "method": "Quenched from the melt with the learned potential PET-MAD, and partly relaxed in r²SCAN with the channel's inner planes held. The barriers use this stack's line-up, HSE06 edges for the channel, and dielectric-dependent PBE0 edges for the vibrating glass. The channel is two mirrored halves, whose backs are capped with hydrogen and face each other across a gap.", "check_against_measurements": {"summary": "Barriers for holes were compared with 18 photoemission values from three groups, mostly of simple oxides on GaN. A change of insulator within one group's values was 0.63 eV off, against 1.03 eV for predicting no change, but among the metal oxides alone it was hardly better than predicting no change. Barriers for electrons failed the same check (1.6 eV off, no better than no change), and oxynitrides, the interface's own dipole and the other properties are unchecked.", "properties": {"barrier for holes": {"bar": "missed, with an error in a change of 0.63 eV, where 0.5 was allowed and predicting no change gives 1.03", "least_change_taken_as_resolved": "0.65 eV"}}, "failed": {"barrier for electrons": "an error in a change of 1.63 eV, against a bar of 0.50 and 1.60 for predicting no change"}}, "known_limit": "Against 12 measured cases on GaN and SiC, ten of this method's conduction edges were within about 0.8 eV, as often high as low. MgO's was about 3 eV too low, and that of an oxide of Al and Ti 1.5 eV too high. So a change in the barrier for electrons between insulators was no better than predicting none.", "caveats": ["By our own rule, a cell is partly crystallised if its cations' strongest Bragg peak is over half a perfect crystal's. Glassy ones have 0.15 to 0.4 of it, and some lie between.", "The hybrid's gaps of these glasses can miss those of real films by about 2 eV either way. Silica's is 9.9 eV against a measured 8.9 (Afanas'ev and Stesmans, 2000), and MgO's barriers on GaN are 2.3 eV for holes and 0.1 for electrons, against a measured 1.2 and 2.8 (Supardan and colleagues, 2019)."], "quench_ps": 13.8, "partly_crystallised": false, "strongest_bragg_peak_of_the_cations": 0.366, "barriers_ev": {"electrons": 0.866, "holes": 1.184}, "r2scan_gap_at_one_k_point_ev": 2.187, "largest_force_left_ev_angstrom": 0.191, "structure_from_learned_potential": {"lattice_angstrom": [[9.567, 5.524, 0.0], [-9.567, 5.524, 0.0], [0.0, 0.0, 52.887]], "sites_fractional": [["Ga", 0.0026, 0.5019, 0.5284], ["Ga", 0.1713, 0.8392, 0.5301], ["Ga", 0.0113, 0.0031, 0.5326], ["Ga", 0.1648, 0.3261, 0.5323], ["Ga", 0.3329, 0.6659, 0.5287], ["Ga", 0.344, 0.1734, 0.5338], ["Ga", 0.4989, 0.5071, 0.5316], ["Ga", 0.6796, 0.836, 0.5322], ["Ga", 0.5071, 0.9955, 0.5319], ["Ga", 0.6695, 0.3344, 0.531], ["Ga", 0.8299, 0.6577, 0.5307], ["Ga", 0.8329, 0.1681, 0.5216], ["N", 0.1677, 0.6708, 0.5174], ["N", 0.3416, 0.0039, 0.5198], ["N", 0.1748, 0.1663, 0.519], ["N", 0.327, 0.4954, 0.5184], ["N", 0.507, 0.8299, 0.5186], ["N", 0.5047, 0.3404, 0.5193], ["N", 0.6692, 0.668, 0.5182], ["N", 0.8436, 0.0048, 0.5184], ["N", 0.6648, 0.1655, 0.5172], ["N", 0.8354, 0.496, 0.5172], ["N", 0.9997, 0.8318, 0.5194], ["N", 0.0032, 0.3346, 0.5178], ["Ga", 0.1672, 0.6681, 0.4809], ["Ga", 0.3348, 0.0016, 0.4824], ["Ga", 0.1683, 0.1665, 0.4823], ["Ga", 0.3329, 0.4989, 0.4817], ["Ga", 0.5016, 0.8332, 0.4819], ["Ga", 0.4998, 0.3343, 0.4824], ["Ga", 0.6663, 0.6663, 0.4818], ["Ga", 0.8345, 0.9973, 0.4809], ["Ga", 0.6635, 0.1666, 0.4804], ["Ga", 0.8329, 0.4995, 0.481], ["Ga", 0.9996, 0.8329, 0.4821], ["Ga", 0.0034, 0.3358, 0.4804], ["N", 0.0, 0.5, 0.4693], ["N", 0.1667, 0.8333, 0.4693], ["N", 0.0, 0.0, 0.4693], ["N", 0.1667, 0.3333, 0.4693], ["N", 0.3333, 0.6667, 0.4693], ["N", 0.3333, 0.1667, 0.4693], ["N", 0.5, 0.5, 0.4693], ["N", 0.6667, 0.8333, 0.4693], ["N", 0.5, 0.0, 0.4693], ["N", 0.6667, 0.3333, 0.4693], ["N", 0.8333, 0.6667, 0.4693], ["N", 0.8333, 0.1667, 0.4693], ["Ga", 0.0, 0.5, 0.4323], ["Ga", 0.1667, 0.8333, 0.4323], ["Ga", 0.0, 0.0, 0.4323], ["Ga", 0.1667, 0.3333, 0.4323], ["Ga", 0.3333, 0.6667, 0.4323], ["Ga", 0.3333, 0.1667, 0.4323], ["Ga", 0.5, 0.5, 0.4323], ["Ga", 0.6667, 0.8333, 0.4323], ["Ga", 0.5, 0.0, 0.4323], ["Ga", 0.6667, 0.3333, 0.4323], ["Ga", 0.8333, 0.6667, 0.4323], ["Ga", 0.8333, 0.1667, 0.4323], ["N", 0.1667, 0.6667, 0.4202], ["N", 0.3333, 1.0, 0.4202], ["N", 0.1667, 0.1667, 0.4202], ["N", 0.3333, 0.5, 0.4202], ["N", 0.5, 0.8333, 0.4202], ["N", 0.5, 0.3333, 0.4202], ["N", 0.6667, 0.6667, 0.4202], ["N", 0.8333, 1.0, 0.4202], ["N", 0.6667, 0.1667, 0.4202], ["N", 0.8333, 0.5, 0.4202], ["N", 0.0, 0.8333, 0.4202], ["N", 1.0, 0.3333, 0.4202], ["Ga", 0.1667, 0.6667, 0.3832], ["Ga", 0.3333, 1.0, 0.3832], ["Ga", 0.1667, 0.1667, 0.3832], ["Ga", 0.3333, 0.5, 0.3832], ["Ga", 0.5, 0.8333, 0.3832], ["Ga", 0.5, 0.3333, 0.3832], ["Ga", 0.6667, 0.6667, 0.3832], ["Ga", 0.8333, 1.0, 0.3832], ["Ga", 0.6667, 0.1667, 0.3832], ["Ga", 0.8333, 0.5, 0.3832], ["Ga", 0.0, 0.8333, 0.3832], ["Ga", 1.0, 0.3333, 0.3832], ["N", 0.0, 0.5, 0.3711], ["N", 0.1667, 0.8333, 0.3711], ["N", 0.0, 0.0, 0.3711], ["N", 0.1667, 0.3333, 0.3711], ["N", 0.3333, 0.6667, 0.3711], ["N", 0.3333, 0.1667, 0.3711], ["N", 0.5, 0.5, 0.3711], ["N", 0.6667, 0.8333, 0.3711], ["N", 0.5, 0.0, 0.3711], ["N", 0.6667, 0.3333, 0.3711], ["N", 0.8333, 0.6667, 0.3711], ["N", 0.8333, 0.1667, 0.3711], ["Ga", 0.0, 0.5, 0.3341], ["Ga", 0.1667, 0.8333, 0.3341], ["Ga", 0.0, 0.0, 0.3341], ["Ga", 0.1667, 0.3333, 0.3341], ["Ga", 0.3333, 0.6667, 0.3341], ["Ga", 0.3333, 0.1667, 0.3341], ["Ga", 0.5, 0.5, 0.3341], ["Ga", 0.6667, 0.8333, 0.3341], ["Ga", 0.5, 0.0, 0.3341], ["Ga", 0.6667, 0.3333, 0.3341], ["Ga", 0.8333, 0.6667, 0.3341], ["Ga", 0.8333, 0.1667, 0.3341], ["N", 0.1667, 0.6667, 0.322], ["N", 0.3333, 1.0, 0.322], ["N", 0.1667, 0.1667, 0.322], ["N", 0.3333, 0.5, 0.322], ["N", 0.5, 0.8333, 0.322], ["N", 0.5, 0.3333, 0.322], ["N", 0.6667, 0.6667, 0.322], ["N", 0.8333, 1.0, 0.322], ["N", 0.6667, 0.1667, 0.322], ["N", 0.8333, 0.5, 0.322], ["N", 0.0, 0.8333, 0.322], ["N", 1.0, 0.3333, 0.322], ["H", 0.3333, 1.0, 0.3027], ["H", 0.1667, 0.1667, 0.3027], ["H", 0.3333, 0.5, 0.3027], ["H", 0.5, 0.8333, 0.3027], ["H", 0.6667, 0.6667, 0.3027], ["H", 0.6667, 0.1667, 0.3027], ["H", 0.8333, 0.5, 0.3027], ["H", 0.0, 0.8333, 0.3027], ["H", 1.0, 0.3333, 0.3027], ["Ga", 0.0056, 0.4996, 0.9988], ["Ga", 0.1691, 0.8322, 0.006], ["Ga", 0.0093, 0.0013, 0.9981], ["Ga", 0.1598, 0.3246, 0.999], ["Ga", 0.3374, 0.6676, 0.9971], ["Ga", 0.3478, 0.1659, 0.9976], ["Ga", 0.486, 0.491, 0.9971], ["Ga", 0.6719, 0.8327, 0.9966], ["Ga", 0.5078, 0.9959, 0.9993], ["Ga", 0.6721, 0.3366, 0.0003], ["Ga", 0.8306, 0.6582, 0.9979], ["Ga", 0.8326, 0.1675, 0.0087], ["N", 0.1714, 0.6667, 0.0122], ["N", 0.3398, 0.997, 0.0121], ["N", 0.1758, 0.1645, 0.0112], ["N", 0.3243, 0.4959, 0.0114], ["N", 0.506, 0.8287, 0.0117], ["N", 0.5036, 0.3346, 0.0119], ["N", 0.6636, 0.6619, 0.0099], ["N", 0.8389, 0.0002, 0.0113], ["N", 0.6655, 0.1671, 0.0138], ["N", 0.841, 0.5016, 0.0124], ["N", 0.9986, 0.8299, 0.0114], ["N", 0.0008, 0.3334, 0.0137], ["Ga", 0.168, 0.665, 0.0492], ["Ga", 0.3359, 0.0019, 0.0493], ["Ga", 0.1687, 0.1669, 0.048], ["Ga", 0.3328, 0.4999, 0.048], ["Ga", 0.5007, 0.8318, 0.0481], ["Ga", 0.5, 0.3343, 0.0484], ["Ga", 0.6652, 0.6651, 0.0474], ["Ga", 0.8334, 0.9967, 0.0493], ["Ga", 0.6642, 0.1671, 0.0503], ["Ga", 0.8346, 0.5006, 0.0487], ["Ga", 0.9978, 0.8323, 0.0491], ["Ga", 0.0029, 0.336, 0.0502], ["N", 0.0, 0.5, 0.0612], ["N", 0.1667, 0.8333, 0.0612], ["N", 0.0, 0.0, 0.0612], ["N", 0.1667, 0.3333, 0.0612], ["N", 0.3333, 0.6667, 0.0612], ["N", 0.3333, 0.1667, 0.0612], ["N", 0.5, 0.5, 0.0612], ["N", 0.6667, 0.8333, 0.0612], ["N", 0.5, 0.0, 0.0612], ["N", 0.6667, 0.3333, 0.0612], ["N", 0.8333, 0.6667, 0.0612], ["N", 0.8333, 0.1667, 0.0612], ["Ga", 0.0, 0.5, 0.0982], ["Ga", 0.1667, 0.8333, 0.0982], ["Ga", 0.0, 0.0, 0.0982], ["Ga", 0.1667, 0.3333, 0.0982], ["Ga", 0.3333, 0.6667, 0.0982], ["Ga", 0.3333, 0.1667, 0.0982], ["Ga", 0.5, 0.5, 0.0982], ["Ga", 0.6667, 0.8333, 0.0982], ["Ga", 0.5, 0.0, 0.0982], ["Ga", 0.6667, 0.3333, 0.0982], ["Ga", 0.8333, 0.6667, 0.0982], ["Ga", 0.8333, 0.1667, 0.0982], ["N", 0.1667, 0.6667, 0.1103], ["N", 0.3333, 1.0, 0.1103], ["N", 0.1667, 0.1667, 0.1103], ["N", 0.3333, 0.5, 0.1103], ["N", 0.5, 0.8333, 0.1103], ["N", 0.5, 0.3333, 0.1103], ["N", 0.6667, 0.6667, 0.1103], ["N", 0.8333, 1.0, 0.1103], ["N", 0.6667, 0.1667, 0.1103], ["N", 0.8333, 0.5, 0.1103], ["N", 0.0, 0.8333, 0.1103], ["N", 1.0, 0.3333, 0.1103], ["Ga", 0.1667, 0.6667, 0.1473], ["Ga", 0.3333, 1.0, 0.1473], ["Ga", 0.1667, 0.1667, 0.1473], ["Ga", 0.3333, 0.5, 0.1473], ["Ga", 0.5, 0.8333, 0.1473], ["Ga", 0.5, 0.3333, 0.1473], ["Ga", 0.6667, 0.6667, 0.1473], ["Ga", 0.8333, 1.0, 0.1473], ["Ga", 0.6667, 0.1667, 0.1473], ["Ga", 0.8333, 0.5, 0.1473], ["Ga", 0.0, 0.8333, 0.1473], ["Ga", 1.0, 0.3333, 0.1473], ["N", 0.0, 0.5, 0.1594], ["N", 0.1667, 0.8333, 0.1594], ["N", 0.0, 0.0, 0.1594], ["N", 0.1667, 0.3333, 0.1594], ["N", 0.3333, 0.6667, 0.1594], ["N", 0.3333, 0.1667, 0.1594], ["N", 0.5, 0.5, 0.1594], ["N", 0.6667, 0.8333, 0.1594], ["N", 0.5, 0.0, 0.1594], ["N", 0.6667, 0.3333, 0.1594], ["N", 0.8333, 0.6667, 0.1594], ["N", 0.8333, 0.1667, 0.1594], ["Ga", 0.0, 0.5, 0.1964], ["Ga", 0.1667, 0.8333, 0.1964], ["Ga", 0.0, 0.0, 0.1964], ["Ga", 0.1667, 0.3333, 0.1964], ["Ga", 0.3333, 0.6667, 0.1964], ["Ga", 0.3333, 0.1667, 0.1964], ["Ga", 0.5, 0.5, 0.1964], ["Ga", 0.6667, 0.8333, 0.1964], ["Ga", 0.5, 0.0, 0.1964], ["Ga", 0.6667, 0.3333, 0.1964], ["Ga", 0.8333, 0.6667, 0.1964], ["Ga", 0.8333, 0.1667, 0.1964], ["N", 0.1667, 0.6667, 0.2085], ["N", 0.3333, 1.0, 0.2085], ["N", 0.1667, 0.1667, 0.2085], ["N", 0.3333, 0.5, 0.2085], ["N", 0.5, 0.8333, 0.2085], ["N", 0.5, 0.3333, 0.2085], ["N", 0.6667, 0.6667, 0.2085], ["N", 0.8333, 1.0, 0.2085], ["N", 0.6667, 0.1667, 0.2085], ["N", 0.8333, 0.5, 0.2085], ["N", 0.0, 0.8333, 0.2085], ["N", 1.0, 0.3333, 0.2085], ["H", 0.3333, 1.0, 0.2278], ["H", 0.1667, 0.1667, 0.2278], ["H", 0.3333, 0.5, 0.2278], ["H", 0.5, 0.8333, 0.2278], ["H", 0.6667, 0.6667, 0.2278], ["H", 0.6667, 0.1667, 0.2278], ["H", 0.8333, 0.5, 0.2278], ["H", 0.0, 0.8333, 0.2278], ["H", 1.0, 0.3333, 0.2278], ["Ca", 0.2801, 0.1799, 0.7796], ["Ca", 0.9071, 0.1429, 0.7773], ["O", 0.4283, 0.5498, 0.7495], ["O", 0.8996, 0.4636, 0.6757], ["O", 0.7491, 0.665, 0.6172], ["O", 0.1306, 0.297, 0.5661], ["Ca", 0.2272, 0.9781, 0.6918], ["O", 0.6481, 0.336, 0.6192], ["O", 0.8823, 0.4538, 0.8305], ["O", 0.5046, 0.3673, 0.8069], ["Ca", 0.8822, 0.248, 0.8317], ["O", 0.8568, 0.5928, 0.7907], ["O", 0.3095, 0.6707, 0.5633], ["O", 0.7271, 0.864, 0.5658], ["O", 0.8637, 0.0065, 0.8111], ["O", 0.5552, 0.7381, 0.8973], ["O", 0.0145, 0.6594, 0.6069], ["Ca", 0.6071, 0.4689, 0.9428], ["Ta", 0.075, 0.2359, 0.8939], ["Ca", 0.3768, 0.6135, 0.7094], ["O", 0.7847, 0.8117, 0.8651], ["O", 0.6197, 0.7715, 0.7051], ["O", 0.3689, 0.1896, 0.5682], ["Ca", 0.2904, 0.4816, 0.5866], ["Ca", 0.8749, 0.4878, 0.9429], ["O", 0.1387, 0.4891, 0.7182], ["O", 0.1089, 0.1889, 0.7596], ["Ca", 0.1806, 0.4433, 0.7569], ["O", 0.5286, 0.689, 0.6232], ["Ca", 0.2078, 0.4757, 0.9445], ["O", 0.9446, 0.196, 0.6617], ["Ca", 0.4242, 0.4841, 0.6488], ["O", 0.6907, 0.3448, 0.9665], ["O", 0.5723, 0.5017, 0.8609], ["Ca", 0.8924, 0.1033, 0.5801], ["Ca", 0.5207, 0.1673, 0.8015], ["O", 0.8249, 0.8009, 0.6634], ["O", 0.8374, 0.809, 0.7521], ["O", 0.2401, 0.3136, 0.9127], ["Ta", 0.2079, 0.8993, 0.8104], ["Ca", 0.2017, 0.164, 0.593], ["Ta", 0.9988, 0.5435, 0.8009], ["Ca", 0.871, 0.1035, 0.9504], ["O", 0.0242, 0.0092, 0.5673], ["Ta", 0.6529, 0.6588, 0.8832], ["O", 0.1436, 0.9252, 0.7786], ["Ca", 0.5214, 0.7958, 0.5829], ["O", 0.2169, 0.0603, 0.6328], ["Ca", 0.5106, 0.9602, 0.6885], ["Ca", 0.7466, 0.9703, 0.8904], ["Ca", 0.662, 0.3321, 0.6962], ["O", 0.3817, 0.9191, 0.796], ["O", 0.4603, 0.1321, 0.6855], ["Ca", 0.2553, 0.8149, 0.7531], ["O", 0.0151, 0.9967, 0.9638], ["O", 0.4682, 0.0043, 0.6263], ["Ca", 0.6161, 0.7936, 0.7463], ["O", 0.7246, 0.1402, 0.706], ["Ca", 0.7925, 0.2718, 0.8943], ["O", 0.2537, 0.3506, 0.6217], ["Ca", 0.0393, 0.9774, 0.7356], ["Ca", 0.5597, 0.4396, 0.7589], ["Ca", 0.8676, 0.8209, 0.9409], ["Ca", 0.6167, 0.4759, 0.5859], ["Ca", 0.3743, 0.3038, 0.8447], ["O", 0.3472, 0.6832, 0.963], ["O", 0.7432, 0.6435, 0.911], ["Ca", 0.5154, 0.1335, 0.588], ["O", 0.714, 0.8585, 0.9621], ["Ca", 0.7485, 0.1327, 0.6372], ["O", 0.0203, 0.3616, 0.9074], ["Ca", 0.9512, 0.3114, 0.6967], ["Ca", 0.8023, 0.9747, 0.69], ["Ca", 0.5789, 0.0827, 0.7416], ["Ca", 0.9048, 0.8388, 0.7925], ["Ca", 0.8451, 0.412, 0.5917], ["O", 0.6481, 0.9104, 0.6554], ["O", 0.149, 0.6981, 0.8169], ["O", 0.5993, 0.4656, 0.6697], ["O", 0.0035, 0.3708, 0.7946], ["Ca", 0.1121, 0.6387, 0.6921], ["O", 0.0426, 0.0258, 0.6948], ["Ta", 0.7225, 0.8027, 0.635], ["O", 0.2616, 0.8259, 0.6689], ["O", 0.2977, 0.5619, 0.6676], ["Ca", 0.7864, 0.5247, 0.6444], ["O", 0.8278, 0.6415, 0.9633], ["Ca", 0.7172, 0.6455, 0.6975], ["O", 0.5449, 0.9887, 0.565], ["O", 0.6882, 0.3543, 0.916], ["Ca", 0.6137, 0.9408, 0.8066], ["O", 0.4304, 0.4536, 0.964], ["O", 0.3712, 0.1462, 0.964], ["O", 0.2579, 0.6702, 0.61], ["O", 0.6985, 0.076, 0.9194], ["O", 0.9689, 0.0628, 0.9117], ["O", 0.9027, 0.2663, 0.6087], ["O", 0.1032, 0.8077, 0.7225], ["O", 0.8931, 0.16, 0.8694], ["Ca", 0.0875, 0.3899, 0.638], ["Ca", 0.4554, 0.1863, 0.6447], ["Ca", 0.4038, 0.7644, 0.6445], ["O", 0.5641, 0.0078, 0.9673], ["Ca", 0.9764, 0.0054, 0.8465], ["O", 0.6811, 0.0028, 0.7671], ["O", 0.4708, 0.1996, 0.7598], ["O", 0.0968, 0.2764, 0.9662], ["O", 0.8101, 0.6148, 0.564], ["O", 0.0377, 0.8631, 0.8268], ["Ca", 0.9157, 0.6407, 0.7467], ["Ca", 0.9034, 0.8015, 0.5861], ["Ca", 0.5288, 0.837, 0.9416], ["O", 0.6632, 0.1321, 0.8241], ["Ta", 0.1475, 0.6725, 0.582], ["O", 0.6747, 0.3156, 0.5648], ["O", 0.8522, 0.9615, 0.617], ["O", 0.1732, 0.8356, 0.5664], ["O", 0.038, 0.4982, 0.9655], ["O", 0.7158, 0.4934, 0.7274], ["Ca", 0.7104, 0.5032, 0.8266], ["O", 0.3046, 0.0895, 0.8218], ["O", 0.0844, 0.6028, 0.7672], ["Ca", 0.5627, 0.1626, 0.9422], ["O", 0.4294, 0.8606, 0.7269], ["Ca", 0.0405, 0.0637, 0.6527], ["Ca", 0.2125, 0.182, 0.9476], ["Ca", 0.2241, 0.8689, 0.6294], ["O", 0.483, 0.5361, 0.5655], ["O", 0.1582, 0.2221, 0.8618], ["O", 0.0255, 0.509, 0.5638]]}, "structure_after_r2scan": {"lattice_angstrom": [[9.567, 5.524, 0.0], [-9.567, 5.524, 0.0], [0.0, 0.0, 52.887]], "sites_fractional": [["Ga", 0.0038, 0.5031, 0.5298], ["Ga", 0.1673, 0.8385, 0.5298], ["Ga", 0.0065, 0.0006, 0.5317], ["Ga", 0.1585, 0.3207, 0.5308], ["Ga", 0.3316, 0.6661, 0.5289], ["Ga", 0.3389, 0.1705, 0.5336], ["Ga", 0.4943, 0.5025, 0.5316], ["Ga", 0.6748, 0.8358, 0.5329], ["Ga", 0.5017, 0.9961, 0.5329], ["Ga", 0.6669, 0.3347, 0.5312], ["Ga", 0.8299, 0.659, 0.5307], ["Ga", 0.8312, 0.1674, 0.5221], ["N", 0.167, 0.6713, 0.5178], ["N", 0.3375, 0.0024, 0.5197], ["N", 0.1714, 0.1634, 0.5184], ["N", 0.324, 0.4945, 0.5186], ["N", 0.5041, 0.8317, 0.5192], ["N", 0.5009, 0.3374, 0.5192], ["N", 0.666, 0.667, 0.519], ["N", 0.8392, 0.0027, 0.5183], ["N", 0.6625, 0.1647, 0.5181], ["N", 0.8355, 0.4961, 0.5179], ["N", 0.9975, 0.8306, 0.5187], ["N", 0.0001, 0.3351, 0.5177], ["Ga", 0.1669, 0.6679, 0.4811], ["Ga", 0.3343, 0.0014, 0.4824], ["Ga", 0.1681, 0.166, 0.4819], ["Ga", 0.3326, 0.499, 0.4817], ["Ga", 0.5013, 0.8338, 0.4822], ["Ga", 0.4992, 0.3339, 0.4823], ["Ga", 0.6661, 0.6664, 0.4822], ["Ga", 0.8341, 0.9973, 0.481], ["Ga", 0.663, 0.1664, 0.4808], ["Ga", 0.8332, 0.4995, 0.4814], ["Ga", 0.9993, 0.8326, 0.4818], ["Ga", 0.0027, 0.3361, 0.4804], ["N", 0.0, 0.5, 0.4693], ["N", 0.1667, 0.8333, 0.4693], ["N", 0.0, 0.0, 0.4693], ["N", 0.1667, 0.3333, 0.4693], ["N", 0.3333, 0.6667, 0.4693], ["N", 0.3333, 0.1667, 0.4693], ["N", 0.5, 0.5, 0.4693], ["N", 0.6667, 0.8333, 0.4693], ["N", 0.5, 0.0, 0.4693], ["N", 0.6667, 0.3333, 0.4693], ["N", 0.8333, 0.6667, 0.4693], ["N", 0.8333, 0.1667, 0.4693], ["Ga", 0.0, 0.5, 0.4323], ["Ga", 0.1667, 0.8333, 0.4323], ["Ga", 0.0, 0.0, 0.4323], ["Ga", 0.1667, 0.3333, 0.4323], ["Ga", 0.3333, 0.6667, 0.4323], ["Ga", 0.3333, 0.1667, 0.4323], ["Ga", 0.5, 0.5, 0.4323], ["Ga", 0.6667, 0.8333, 0.4323], ["Ga", 0.5, 0.0, 0.4323], ["Ga", 0.6667, 0.3333, 0.4323], ["Ga", 0.8333, 0.6667, 0.4323], ["Ga", 0.8333, 0.1667, 0.4323], ["N", 0.1667, 0.6667, 0.4202], ["N", 0.3333, 1.0, 0.4202], ["N", 0.1667, 0.1667, 0.4202], ["N", 0.3333, 0.5, 0.4202], ["N", 0.5, 0.8333, 0.4202], ["N", 0.5, 0.3333, 0.4202], ["N", 0.6667, 0.6667, 0.4202], ["N", 0.8333, 1.0, 0.4202], ["N", 0.6667, 0.1667, 0.4202], ["N", 0.8333, 0.5, 0.4202], ["N", 0.0, 0.8333, 0.4202], ["N", 1.0, 0.3333, 0.4202], ["Ga", 0.1667, 0.6667, 0.3832], ["Ga", 0.3333, 1.0, 0.3832], ["Ga", 0.1667, 0.1667, 0.3832], ["Ga", 0.3333, 0.5, 0.3832], ["Ga", 0.5, 0.8333, 0.3832], ["Ga", 0.5, 0.3333, 0.3832], ["Ga", 0.6667, 0.6667, 0.3832], ["Ga", 0.8333, 1.0, 0.3832], ["Ga", 0.6667, 0.1667, 0.3832], ["Ga", 0.8333, 0.5, 0.3832], ["Ga", 0.0, 0.8333, 0.3832], ["Ga", 1.0, 0.3333, 0.3832], ["N", 0.0, 0.5, 0.3711], ["N", 0.1667, 0.8333, 0.3711], ["N", 0.0, 0.0, 0.3711], ["N", 0.1667, 0.3333, 0.3711], ["N", 0.3333, 0.6667, 0.3711], ["N", 0.3333, 0.1667, 0.3711], ["N", 0.5, 0.5, 0.3711], ["N", 0.6667, 0.8333, 0.3711], ["N", 0.5, 0.0, 0.3711], ["N", 0.6667, 0.3333, 0.3711], ["N", 0.8333, 0.6667, 0.3711], ["N", 0.8333, 0.1667, 0.3711], ["Ga", 0.0, 0.5, 0.3341], ["Ga", 0.1667, 0.8333, 0.3341], ["Ga", 0.0, 0.0, 0.3341], ["Ga", 0.1667, 0.3333, 0.3341], ["Ga", 0.3333, 0.6667, 0.3341], ["Ga", 0.3333, 0.1667, 0.3341], ["Ga", 0.5, 0.5, 0.3341], ["Ga", 0.6667, 0.8333, 0.3341], ["Ga", 0.5, 0.0, 0.3341], ["Ga", 0.6667, 0.3333, 0.3341], ["Ga", 0.8333, 0.6667, 0.3341], ["Ga", 0.8333, 0.1667, 0.3341], ["N", 0.1667, 0.6667, 0.322], ["N", 0.3333, 1.0, 0.322], ["N", 0.1667, 0.1667, 0.322], ["N", 0.3333, 0.5, 0.322], ["N", 0.5, 0.8333, 0.322], ["N", 0.5, 0.3333, 0.322], ["N", 0.6667, 0.6667, 0.322], ["N", 0.8333, 1.0, 0.322], ["N", 0.6667, 0.1667, 0.322], ["N", 0.8333, 0.5, 0.322], ["N", 0.0, 0.8333, 0.322], ["N", 1.0, 0.3333, 0.322], ["H", 0.3333, 1.0, 0.3027], ["H", 0.1667, 0.1667, 0.3027], ["H", 0.3333, 0.5, 0.3027], ["H", 0.5, 0.8333, 0.3027], ["H", 0.6667, 0.6667, 0.3027], ["H", 0.6667, 0.1667, 0.3027], ["H", 0.8333, 0.5, 0.3027], ["H", 0.0, 0.8333, 0.3027], ["H", 1.0, 0.3333, 0.3027], ["Ga", 0.9995, 0.5018, 0.9988], ["Ga", 0.168, 0.8341, 0.0055], ["Ga", 0.0061, 0.0036, 0.9974], ["Ga", 0.1556, 0.3276, 0.0003], ["Ga", 0.3346, 0.6704, 0.9982], ["Ga", 0.3389, 0.163, 0.9982], ["Ga", 0.478, 0.4864, 0.9975], ["Ga", 0.6668, 0.8313, 0.9963], ["Ga", 0.5116, 0.0016, 0.9993], ["Ga", 0.6678, 0.3384, 0.0002], ["Ga", 0.8278, 0.6592, 0.9967], ["Ga", 0.8306, 0.1705, 0.0094], ["N", 0.1672, 0.6672, 0.0122], ["N", 0.3397, 0.9975, 0.012], ["N", 0.1703, 0.1653, 0.0114], ["N", 0.3222, 0.4983, 0.0119], ["N", 0.5047, 0.8321, 0.0116], ["N", 0.4973, 0.3322, 0.012], ["N", 0.6592, 0.6603, 0.0093], ["N", 0.8351, 0.0011, 0.0108], ["N", 0.6647, 0.1718, 0.0142], ["N", 0.836, 0.5037, 0.0122], ["N", 0.9969, 0.8322, 0.0105], ["N", 0.9974, 0.3377, 0.0142], ["Ga", 0.1673, 0.6652, 0.0492], ["Ga", 0.3358, 0.0016, 0.0492], ["Ga", 0.1678, 0.1666, 0.0482], ["Ga", 0.3328, 0.5003, 0.0484], ["Ga", 0.5008, 0.8326, 0.0482], ["Ga", 0.4993, 0.3338, 0.0484], ["Ga", 0.6647, 0.6647, 0.0471], ["Ga", 0.8331, 0.9966, 0.049], ["Ga", 0.6636, 0.1677, 0.0505], ["Ga", 0.8339, 0.5009, 0.0485], ["Ga", 0.9973, 0.8323, 0.0486], ["Ga", 0.0026, 0.3369, 0.0504], ["N", 0.0, 0.5, 0.0612], ["N", 0.1667, 0.8333, 0.0612], ["N", 0.0, 0.0, 0.0612], ["N", 0.1667, 0.3333, 0.0612], ["N", 0.3333, 0.6667, 0.0612], ["N", 0.3333, 0.1667, 0.0612], ["N", 0.5, 0.5, 0.0612], ["N", 0.6667, 0.8333, 0.0612], ["N", 0.5, 0.0, 0.0612], ["N", 0.6667, 0.3333, 0.0612], ["N", 0.8333, 0.6667, 0.0612], ["N", 0.8333, 0.1667, 0.0612], ["Ga", 0.0, 0.5, 0.0982], ["Ga", 0.1667, 0.8333, 0.0982], ["Ga", 0.0, 0.0, 0.0982], ["Ga", 0.1667, 0.3333, 0.0982], ["Ga", 0.3333, 0.6667, 0.0982], ["Ga", 0.3333, 0.1667, 0.0982], ["Ga", 0.5, 0.5, 0.0982], ["Ga", 0.6667, 0.8333, 0.0982], ["Ga", 0.5, 0.0, 0.0982], ["Ga", 0.6667, 0.3333, 0.0982], ["Ga", 0.8333, 0.6667, 0.0982], ["Ga", 0.8333, 0.1667, 0.0982], ["N", 0.1667, 0.6667, 0.1103], ["N", 0.3333, 1.0, 0.1103], ["N", 0.1667, 0.1667, 0.1103], ["N", 0.3333, 0.5, 0.1103], ["N", 0.5, 0.8333, 0.1103], ["N", 0.5, 0.3333, 0.1103], ["N", 0.6667, 0.6667, 0.1103], ["N", 0.8333, 1.0, 0.1103], ["N", 0.6667, 0.1667, 0.1103], ["N", 0.8333, 0.5, 0.1103], ["N", 0.0, 0.8333, 0.1103], ["N", 1.0, 0.3333, 0.1103], ["Ga", 0.1667, 0.6667, 0.1473], ["Ga", 0.3333, 1.0, 0.1473], ["Ga", 0.1667, 0.1667, 0.1473], ["Ga", 0.3333, 0.5, 0.1473], ["Ga", 0.5, 0.8333, 0.1473], ["Ga", 0.5, 0.3333, 0.1473], ["Ga", 0.6667, 0.6667, 0.1473], ["Ga", 0.8333, 1.0, 0.1473], ["Ga", 0.6667, 0.1667, 0.1473], ["Ga", 0.8333, 0.5, 0.1473], ["Ga", 0.0, 0.8333, 0.1473], ["Ga", 1.0, 0.3333, 0.1473], ["N", 0.0, 0.5, 0.1594], ["N", 0.1667, 0.8333, 0.1594], ["N", 0.0, 0.0, 0.1594], ["N", 0.1667, 0.3333, 0.1594], ["N", 0.3333, 0.6667, 0.1594], ["N", 0.3333, 0.1667, 0.1594], ["N", 0.5, 0.5, 0.1594], ["N", 0.6667, 0.8333, 0.1594], ["N", 0.5, 0.0, 0.1594], ["N", 0.6667, 0.3333, 0.1594], ["N", 0.8333, 0.6667, 0.1594], ["N", 0.8333, 0.1667, 0.1594], ["Ga", 0.0, 0.5, 0.1964], ["Ga", 0.1667, 0.8333, 0.1964], ["Ga", 0.0, 0.0, 0.1964], ["Ga", 0.1667, 0.3333, 0.1964], ["Ga", 0.3333, 0.6667, 0.1964], ["Ga", 0.3333, 0.1667, 0.1964], ["Ga", 0.5, 0.5, 0.1964], ["Ga", 0.6667, 0.8333, 0.1964], ["Ga", 0.5, 0.0, 0.1964], ["Ga", 0.6667, 0.3333, 0.1964], ["Ga", 0.8333, 0.6667, 0.1964], ["Ga", 0.8333, 0.1667, 0.1964], ["N", 0.1667, 0.6667, 0.2085], ["N", 0.3333, 1.0, 0.2085], ["N", 0.1667, 0.1667, 0.2085], ["N", 0.3333, 0.5, 0.2085], ["N", 0.5, 0.8333, 0.2085], ["N", 0.5, 0.3333, 0.2085], ["N", 0.6667, 0.6667, 0.2085], ["N", 0.8333, 1.0, 0.2085], ["N", 0.6667, 0.1667, 0.2085], ["N", 0.8333, 0.5, 0.2085], ["N", 0.0, 0.8333, 0.2085], ["N", 1.0, 0.3333, 0.2085], ["H", 0.3333, 1.0, 0.2278], ["H", 0.1667, 0.1667, 0.2278], ["H", 0.3333, 0.5, 0.2278], ["H", 0.5, 0.8333, 0.2278], ["H", 0.6667, 0.6667, 0.2278], ["H", 0.6667, 0.1667, 0.2278], ["H", 0.8333, 0.5, 0.2278], ["H", 0.0, 0.8333, 0.2278], ["H", 1.0, 0.3333, 0.2278], ["Ca", 0.2251, 0.2258, 0.7815], ["Ca", 0.8402, 0.1709, 0.7726], ["O", 0.379, 0.5956, 0.7455], ["O", 0.837, 0.4825, 0.6823], ["O", 0.7622, 0.6696, 0.6156], ["O", 0.1152, 0.281, 0.5644], ["Ca", 0.1758, 0.0049, 0.6887], ["O", 0.6385, 0.3366, 0.6209], ["O", 0.788, 0.4695, 0.8229], ["O", 0.4284, 0.4021, 0.8078], ["Ca", 0.8108, 0.2701, 0.8291], ["O", 0.7732, 0.6338, 0.7866], ["O", 0.3115, 0.67, 0.564], ["O", 0.7098, 0.8708, 0.5666], ["O", 0.8063, 0.0542, 0.8096], ["O", 0.515, 0.7331, 0.9012], ["O", 0.0257, 0.642, 0.6092], ["Ca", 0.6026, 0.4912, 0.9436], ["Ta", 0.995, 0.2433, 0.8945], ["Ca", 0.3052, 0.644, 0.7038], ["O", 0.718, 0.8154, 0.8623], ["O", 0.5441, 0.8137, 0.6957], ["O", 0.3507, 0.1777, 0.5683], ["Ca", 0.2689, 0.4645, 0.5827], ["Ca", 0.8511, 0.469, 0.9396], ["O", 0.0856, 0.5198, 0.7164], ["O", 0.063, 0.241, 0.7584], ["Ca", 0.1303, 0.4782, 0.7547], ["O", 0.5448, 0.7059, 0.6233], ["Ca", 0.1854, 0.4857, 0.9461], ["O", 0.9279, 0.2537, 0.6611], ["Ca", 0.4017, 0.4877, 0.6424], ["O", 0.6738, 0.3474, 0.9663], ["O", 0.5148, 0.5073, 0.8629], ["Ca", 0.8789, 0.0882, 0.5816], ["Ca", 0.4616, 0.2044, 0.8035], ["O", 0.7751, 0.7612, 0.6647], ["O", 0.7892, 0.8907, 0.7495], ["O", 0.157, 0.3169, 0.9145], ["Ta", 0.1381, 0.9321, 0.8093], ["Ca", 0.18, 0.1533, 0.5915], ["Ta", 0.9124, 0.5694, 0.7947], ["Ca", 0.8599, 0.1004, 0.9543], ["O", 0.0132, 0.9989, 0.566], ["Ta", 0.6142, 0.6659, 0.8841], ["O", 0.0818, 0.9669, 0.7778], ["Ca", 0.5104, 0.8071, 0.5851], ["O", 0.2088, 0.0695, 0.6424], ["Ca", 0.4544, 0.9791, 0.6909], ["Ca", 0.6737, 0.9692, 0.8881], ["Ca", 0.6157, 0.3614, 0.7005], ["O", 0.3138, 0.9495, 0.7971], ["O", 0.4121, 0.1544, 0.6934], ["Ca", 0.1872, 0.8456, 0.7537], ["O", 0.0041, 0.009, 0.9626], ["O", 0.4674, 0.021, 0.6402], ["Ca", 0.5494, 0.8454, 0.7415], ["O", 0.6832, 0.1537, 0.7074], ["Ca", 0.689, 0.2538, 0.8897], ["O", 0.2098, 0.342, 0.6204], ["Ca", 0.0044, 0.0395, 0.7334], ["Ca", 0.499, 0.4814, 0.7588], ["Ca", 0.8584, 0.8263, 0.9398], ["Ca", 0.6287, 0.4978, 0.586], ["Ca", 0.3076, 0.3257, 0.8467], ["O", 0.339, 0.6872, 0.9641], ["O", 0.7293, 0.6614, 0.9087], ["Ca", 0.513, 0.1542, 0.5892], ["O", 0.6987, 0.8534, 0.9614], ["Ca", 0.7269, 0.1712, 0.6375], ["O", 0.927, 0.3592, 0.9069], ["Ca", 0.9041, 0.3347, 0.6973], ["Ca", 0.77, 0.0047, 0.6874], ["Ca", 0.5056, 0.1182, 0.7413], ["Ca", 0.8412, 0.885, 0.7906], ["Ca", 0.8484, 0.4214, 0.5906], ["O", 0.6968, 0.9528, 0.6465], ["O", 0.0653, 0.72, 0.8107], ["O", 0.5421, 0.4485, 0.6677], ["O", 0.9285, 0.4024, 0.7895], ["Ca", 0.029, 0.6695, 0.6988], ["O", 0.0011, 0.066, 0.6915], ["Ta", 0.7429, 0.8139, 0.6331], ["O", 0.222, 0.8205, 0.6761], ["O", 0.2931, 0.5728, 0.6627], ["Ca", 0.7516, 0.5282, 0.6476], ["O", 0.823, 0.6467, 0.9619], ["Ca", 0.6025, 0.6403, 0.6933], ["O", 0.5197, 0.9933, 0.567], ["O", 0.631, 0.3552, 0.9165], ["Ca", 0.5404, 0.9711, 0.8066], ["O", 0.4103, 0.4359, 0.9647], ["O", 0.3351, 0.1263, 0.9647], ["O", 0.2999, 0.7453, 0.61], ["O", 0.5797, 0.0507, 0.912], ["O", 0.8895, 0.0662, 0.911], ["O", 0.8752, 0.2547, 0.6063], ["O", 0.0487, 0.8571, 0.7229], ["O", 0.8236, 0.1677, 0.8676], ["Ca", 0.0819, 0.4343, 0.6385], ["Ca", 0.4405, 0.2088, 0.6507], ["Ca", 0.4467, 0.7993, 0.6479], ["O", 0.5838, 0.03, 0.9676], ["Ca", 0.9096, 0.0341, 0.8457], ["O", 0.6078, 0.044, 0.7681], ["O", 0.4152, 0.2426, 0.7617], ["O", 0.084, 0.2855, 0.9681], ["O", 0.8222, 0.6252, 0.5643], ["O", 0.9665, 0.8907, 0.8253], ["Ca", 0.8415, 0.7045, 0.7441], ["Ca", 0.9362, 0.8041, 0.5878], ["Ca", 0.5109, 0.8473, 0.9417], ["O", 0.5866, 0.1508, 0.8282], ["Ta", 0.1636, 0.689, 0.5833], ["O", 0.6662, 0.3265, 0.5653], ["O", 0.9074, 0.962, 0.6169], ["O", 0.1584, 0.8336, 0.5666], ["O", 0.0167, 0.5041, 0.965], ["O", 0.646, 0.5412, 0.7261], ["Ca", 0.6403, 0.5479, 0.8248], ["O", 0.2363, 0.1201, 0.8219], ["O", 0.9885, 0.6313, 0.7608], ["Ca", 0.5265, 0.1613, 0.9434], ["O", 0.372, 0.8902, 0.7304], ["Ca", 0.0413, 0.1334, 0.649], ["Ca", 0.2115, 0.2106, 0.9482], ["Ca", 0.2275, 0.8784, 0.6362], ["O", 0.4703, 0.5178, 0.5657], ["O", 0.0918, 0.2419, 0.8633], ["O", 0.0397, 0.5168, 0.5652]]}, "definitions": "The barrier for holes is the channel's valence edge less the insulator's, and that for electrons is the insulator's conduction edge less the channel's. By our own rule, the glass's valence edge passes over one filled level for every 20 anions, which in oxides usually puts it 0.2 to 0.7 eV under the highest, and with nitrogen can put it further. Its conduction edge passes over up to as many empty levels that are spread over fewer than ten atoms.", "run_times": ["r²SCAN and HSE06 on the channel's crystal (4 atoms): 11 s on 16 vCPUs (Intel Xeon).", "melt, quench and vibrations of the glass with PET-MAD, 6 runs (121 atoms): 1,080 to 2,805 s each on 4 vCPUs (AMD EPYC, Intel Xeon).", "r²SCAN relaxation of the glass in the DFT code, 6 runs (121 atoms): 363 to 1,570 s each on 16 vCPUs (Intel Xeon).", "levels of the glass in the DFT code, once with HSE06 and twice with dielectric-dependent PBE0, 6 runs (121 atoms): 495 to 1,186 s each on 16 vCPUs (Intel Xeon).", "melt and quench of the insulator on the channel with PET-MAD, 10 runs (298 atoms): 1,281 to 9,546 s each on 16 vCPUs (AMD EPYC).", "r²SCAN relaxation of the stack in the DFT code, 10 runs (388 atoms): 786 to 1,795 s each on 16 vCPUs (Intel Xeon)."]}